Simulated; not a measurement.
{"formula": "FeNiAu2", "space_group": "P4mm", "property": "electric field gradients and quadrupole couplings", "method": {"name": "r²SCAN", "program": "our DFT code", "known_error": "These runs use our DFT code's usual PAW data, as the ground state did."}, "notes": ["The gradients are for atoms at rest. Vzz is the tensor's principal value of largest size. A coupling is the size of eQVzz/h, for the isotope's tabulated quadrupole moment Q (Stone, IAEA, INDC(NDS)-0833, 2021). A site's number counts its element's sites in the structure's order.", "Spin–orbit coupling is left out, which can move the gradients at and beside Au. In our tests it moved some heavy elements' by next to nothing, and Bi's in Bi₂Se₃ by over half.", "The gradients are those of the magnetic state, whose order, uneven filling of the orbitals or slight distortion can give a site a gradient or an asymmetry that the structure's symmetry forbids. Where it makes a site's atoms differ, the largest is given. An NQR line leaves out the hyperfine field of that order, which would split it.", "The remaining notes are on the crystal's structure and ground state.", "r²SCAN puts the magnetic metals Cr, Fe and Co too low in energy beside many of their compounds, so one that has been made can seem unstable, most of all where that element is among its competing phases.", "r²SCAN can give a metal moments that are too large, or that the real one lacks, and can choose the wrong order."], "caution": "Some of these results are doubtful; see the notes after them.", "values": {"sites": {"Fe": {"Vzz_1e21_V_per_m2": 2.12, "asymmetry": 0.0}, "Ni": {"Vzz_1e21_V_per_m2": -1.52, "asymmetry": 0.0, "isotope": "61Ni", "quadrupole_coupling_size_MHz": 5.96, "highest_NQR_line_MHz": 2.98}, "Au1": {"Vzz_1e21_V_per_m2": 0.47, "asymmetry": 0.0, "Vzz_axis": "along c (towards a neighbouring Fe)", "isotope": "197Au", "quadrupole_coupling_size_MHz": 6.25, "highest_NQR_line_MHz": 3.12}, "Au2": {"Vzz_1e21_V_per_m2": -1.04, "asymmetry": 0.0, "Vzz_axis": "along c (towards a neighbouring Ni)", "isotope": "197Au", "quadrupole_coupling_size_MHz": 13.7, "highest_NQR_line_MHz": 6.87}}}, "structure": {"cell": {"a": 2.913, "c": 6.87}, "sites": [["Fe", "1a", 0, 0, 0], ["Ni", "1b", 0.5, 0.5, 0.1832], ["Au", "1a", 0, 0, 0.4321], ["Au", "1b", 0.5, 0.5, 0.7399]], "relaxed_in": "r²SCAN", "starting_structure": "a calculated one from the Alexandria database"}, "ground_state": {"method": "r²SCAN", "program": "our DFT code", "energy_above_hull_meV_per_atom": 78, "magnetic_order": "ferromagnetic"}, "notes_on_the_results": {"notes": ["By Löwdin's projections in our DFT code, Au1's d orbitals hold 9.75 electrons, and dxy + dx²−y² − (dxz + dyz)/2 − dz² is +0.01, with z along the axis of Vzz; Au2's d orbitals hold 9.73 electrons, and dxy + dx²−y² − (dxz + dyz)/2 − dz² is 0.00, with z along the axis of Vzz. These counts move charge from anions to cations, so they compare only between sites with like neighbours, and to about 0.03 electron. A positive imbalance makes Vzz more positive, but uneven p orbitals, which aren't counted, often outweigh it.", "The gradient at Au1 and Au2 is less sure than the known error says. Those of linear gold(I) were 11 to 38% too small, and those of square-planar gold(III) up to 1.9 mm/s off, most of all where the measured one is near zero.", "The gradient at Ni is less sure than the known error says. In our repeats of gradients over 0.3 × 10²¹ V/m² that passed our other checks, our DFT code's and VASP's sizes differed by over a quarter at 17 of 48 sites of Ni, against 4% of the sites of most other elements.", "At Fe and Ni, a coarser mesh of k-points may change the gradient by up to a quarter, or by 0.04 × 10²¹ V/m² where it is small."]}, "run_times": {"this_property": ["Our DFT code, r²SCAN single point with electric field gradients (4 atoms, 17,248 k-points, spin-polarised): 2.8 min on 16 vCPUs (Intel Xeon).", "Our DFT code, r²SCAN single point with electric field gradients on a coarser k-mesh as a check (4 atoms, 6,400 k-points, spin-polarised): 4.2 min on 4 vCPUs (Intel Xeon).", "Our DFT code, r²SCAN single point (4 atoms, 3,888 k-points, spin-polarised): 3.1 min on 4 vCPUs (AMD EPYC).", "Together these used 75 vCPU-minutes."]}}